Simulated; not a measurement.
{"formula": "MoN", "space_group": "P6_3/mmc", "property": "surface energy and work function", "of": {"face": "(1 0 -1 0)", "termination": "N, with 2 Mo at 0.82 Å beneath it as cut"}, "method": {"name": "r²SCAN on a slab", "program": "dft", "known_error": "In our r²SCAN tests, work functions were 0.2 eV too low on average and up to 0.7 (37 faces of 16 crystals), and five elements' mean surface energies within 21% of measurement; compounds' are untested."}, "notes": ["The surface stress is rough: in our test on one face of a metal, it went from 0.8 to 1.9 N/m with the mesh and the thickness.", "The slab is bare and stoichiometric. A learned potential (PET-OMat) chose its cut and starting positions, from which r²SCAN relaxed it. A reconstruction may have been missed, and no other thickness was tried."], "caution": "The crystal's structure or ground state is in some doubt; see the notes after the results.", "values": {"surface_energy_J_per_m2": 2.22, "work_function_eV": 4.82, "tensile_surface_stress_averaged_over_directions_N_per_m": 2.1, "outer_atoms_move_out_from_slab_middle_A": {"N": -0.12}}, "measured": ["Measured on MoN (phase not stated): work function 5.33 eV (capacitor top electrode material)."], "structure": {"cell": {"a": 2.846, "c": 11.391}, "sites": [["Mo", "2a", 0, 0, 0], ["Mo", "2b", 0, 0, 0.25], ["N", "4f", "1/3", "2/3", 0.1301]], "relaxed_in": "r²SCAN", "starting_structure": "a calculated one from the Materials Project", "slab": {"atoms": 40, "thickness_A": 12.3, "surface_cell": {"a": 2.85, "b": 11.39, "gamma": 90.0}}}, "ground_state": {"method": "r²SCAN", "program": "dft", "energy_above_hull_meV_per_atom": 47, "magnetic_order": "none"}, "notes_on_the_results": {"notes": ["The cut breaks 24.7 Mo–Mo (2.85 Å) and 24.7 Mo–N (2.14 to 2.21 Å) bonds per nm², for the two new faces together.", "The remaining notes are on the crystal's structure and ground state.", "Another structure of this formula, a measured one (COD 1532798) in space group P6_3mc, lies 14 meV per atom below the crystal."]}, "run_times": {"this_property": ["The learned potential PET-OMat, first guess at the structure, which DFT may not use (8 atoms): 9 s on 4 vCPUs (AMD EPYC).", "The learned potential PET-OMat, screening and relaxations of candidate slabs, 3 runs (at most 112 atoms): from 26 s (1 face) to 3.0 min (14 faces) on 16 vCPUs (AMD EPYC), summing to 4.7 min.", "r²SCAN relaxation in a fixed cell, 4 runs (cell with vacuum): from 2.4 min (16 atoms, 104 k-points, 7 steps) to 38 min (80 atoms, 26 k-points, 14 steps) on 16 vCPUs, summing to 66 min.", "r²SCAN single point, 6 runs: from 10 s (16 atoms, 209 k-points, cell with vacuum) to 4.8 min (80 atoms, 57 k-points, cell with vacuum) on 16 vCPUs, summing to 12 min.", "r²SCAN single point, 2 runs (8 atoms, 2,565 k-points): 88 s to 2.5 min each on 4 vCPUs (Intel Xeon).", "Together these used 22 vCPU-hours.", "These runs were for 4 cuts of its faces together."]}}